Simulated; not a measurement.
{"property": "core-level binding energies and their shifts (XPS)", "surface": "bare Cu(111)", "species": "SnBr4 (tin tetrabromide), after a reaction on the surface. It is split into Br2Sn (bonded to the surface's Cu) and 2 × Br (bonded to the surface's Cu). Within the adsorbate 2 Br–Sn bonds opened.", "structure_from": "r²SCAN+rVV10 in our DFT code relaxed it, after a search with a learned potential. That search was for the whole adsorbate and met this product on the way, so other products may lie lower, and the barrier to it wasn't calculated. In that functional it lies at -4.36 eV from the clean slab and the free adsorbate.", "series": ["Core levels of the products of the adsorption of compounds of Sn on bare Cu(111), changing the ligands", "Core levels of the products of the adsorption of the compounds MBr4 on bare Cu(111), changing the central atom M", "Core levels of the products of the adsorption of SnBr4 on the metals, nitrides and oxides that meet in selective deposition, changing the surface"], "slab": "The slab was cut from the bulk crystal, with 4 atomic layers. The lowest 2 are held at the bulk's places. Here its cell has 64 Cu, Sn and 4 Br in all, on 0.88 nm², which makes 1.14 of the added species per nm².", "definition": "A binding energy is the energy that takes one electron out of that atom's core shell, with the other electrons relaxed and the nuclei held, as in the main line of an X-ray photoelectron spectrum (XPS). It counts from the Fermi level. For a shift from a gas, the clean face's work function is added. A shift is this line less the other, so that a positive one is a higher binding energy. Its initial-state part is the change in the depth of the shell's Kohn–Sham level without a hole, and its final-state part is the rest, which is negative where the hole is better screened. Satellites, multiplets and vibrations are left out.", "method": "Plane-wave PAW DFT in VASP 6.6.1, in r²SCAN, RPBE and PBEsol, all on that one structure, with a cutoff of 450 eV, real-space projectors, Gaussian smearing of 0.15 eV, a shifted 4×4 mesh, and the Coulomb kernel cut off across the vacuum. The PAW files are Cu, Sn_d and Br_GW. Each energy is the difference of two self-consistent total energies, with and without the hole (ΔSCF). The hole is spherical and has no spin, and the rest of the core is frozen. The runs have no spin. The electron goes to the Fermi level. Our own classical correction, for a charge and its mirror image with the calculated dipole, takes out the repulsion of the hole's periodic images. Charges are Bader's, from critic2, and count the hole's own. They're only a rough guide to a shift, since a hole makes its atom's basin swell, and the border between two atoms of one element moves easily. So a species' gain of Bader electrons overstates what the hole draws from the slab, most of all where its atom is bonded to the surface. A bond here is a distance within about 0.4 Å of the sum of two covalent radii.", "scale": "The calculation gives only differences, so each functional is made to match one measured line of each element, which no shift depends on: Sn 3d5/2 at 484.9 eV from the Fermi level in white tin (as given by the X-Ray Data Booklet); Br 3d5/2 at 77.36 eV in HBr gas (as given by Beach, 1985); Cu 2p3/2 at 932.7 eV from the Fermi level in copper (as given by the X-Ray Data Booklet).", "known_errors": "Our lab check was on faces of metals, clean and with atoms or small molecules. r²SCAN missed 19 measured shifts of the substrate's own top atoms by 0.07 eV on average, or 20% of their mean size (RPBE by 0.06 eV and PBEsol by 0.06 eV), and by 0.1 at most, and had the right sign in 15 of the 15 of 0.2 eV or more. It missed 34 binding energies by 0.20 eV on average, or 0.05% (RPBE by 0.26 eV and PBEsol by 0.27 eV), and by 0.7 at most. In a change of those from one species or surface to another it missed by 0.29 eV, or 23% of the changes' mean size. That met our own marks. It had no case like this one, with such a species on this sort of substrate, so these values' errors may be larger. The scale of Sn is set in a metallic crystal, and carries over to other materials less well. On such scales r²SCAN's binding energies of gases were off from measurements by -0.1 to +0.1 eV for Sn, -1.2 to -0.3 eV for Ti, -1.1 to -0.3 eV for Cr, +0.3 to +0.4 eV for Fe and +0.2 to +0.9 eV for Co (at most 0.3%), and no other element was tested. A distance between such a line and another element's has that error too, and shifts between like compounds should be surer. On the molecules by which we chose the PAW files, r²SCAN's shifts differed on average from those of all-electron PySCF, whose whole core relaxes, by 0.03 eV for Sn (1%; 5 molecules; 0.17 eV in the final-state part alone), 0.08 eV for Br (3%; 4 molecules; 0.01 eV in the final-state part alone) and 0.09 eV for Cu (16%; 3 molecules; 0.10 eV in the final-state part alone). In tests on Al, Cu or Ru, a line moved by 0.02 eV on average and 0.07 at most with the holes twice as far apart, at the same coverage (6 holes, in PBEsol); by 0.01 eV on average and 0.02 at most with a finer k-mesh (6 holes, in PBEsol); by 0.04 eV on average and 0.14 at most with a cutoff of 600 eV and exact projectors (6 holes, in r²SCAN). At the top of a tall species the holes' distance moved one by 0.11 eV. No thicker slab of a metal was tested. No shift of a surface species from a free molecule was checked against measurements, and such a one also has the error of the face's vacuum level. The lines are for this coverage, and include the field of the species in the other cells. In three PBEsol tests outside metals, a quarter of the coverage moved a line by 0.14 to 0.37 eV, or 14 to 27% of the species' change to the vacuum level. A line also depends on its structure: bonds 0.02 Å shorter moved one molecule's Hf 4f by 0.22 eV.", "substrate": {"about": "Its own lines are of a hole in a supercell of 64 atoms of the bulk crystal, at the slab's calculated lattice. The scales' crystals have lattices of their own, so even a pure metal's line can differ a little from the one that sets its scale.", "binding_energy_eV": {"Cu 2p3/2": {"r²SCAN": 932.8, "RPBE": 932.81, "PBEsol": 932.81}}, "clean_face's_work_function_eV": {"r²SCAN": 4.85, "RPBE": 4.61, "PBEsol": 4.92}, "work_function_with_the_species_in_r²SCAN_eV": 4.7}, "lines": [{"line": "Sn 3d5/2", "atom": "Sn1", "which_is": "Sn in Br2Sn, bonded to 2 Br, and to 3 Cu of the surface", "atoms_like_it_with_itself": 1, "bond_lengths_ang": {"Br": [2.91, 2.92], "surface Cu": [2.6, 2.8, 2.9]}, "height_over_the_clean_face's_outermost_heavy_atom_ang": 2.3, "binding_energy_eV": {"r²SCAN": 485.76, "RPBE": 485.69, "PBEsol": 485.68}, "shifts": [{"from": "free SnBr4's Sn bonded to 4 Br", "eV": {"r²SCAN": -3.91, "RPBE": -3.87, "PBEsol": -3.65}, "initial-state_part_in_r²SCAN_eV": -1.15, "final-state_part_in_r²SCAN_eV": -2.76}], "in_r²SCAN": {"bader_charge_without_and_with_the_hole_e": [0.76, 0.56], "species'_gain_of_bader_electrons_with_the_hole": 1.12, "correction_for_the_hole's_images_already_included_eV": 0.0}}, {"line": "Br 3d5/2", "atom": "Br2", "which_is": "Br, bonded to 3 Cu of the surface", "atoms_like_it_with_itself": 2, "bond_lengths_ang": {"surface Cu": [2.49, 2.53, 2.55]}, "height_over_the_clean_face's_outermost_heavy_atom_ang": 2.1, "binding_energy_eV": {"r²SCAN": 68.71, "RPBE": 68.8, "PBEsol": 68.78}, "shifts": [{"from": "free SnBr4's Br bonded to Sn", "eV": {"r²SCAN": -2.69, "RPBE": -2.74, "PBEsol": -2.53}, "initial-state_part_in_r²SCAN_eV": -0.11, "final-state_part_in_r²SCAN_eV": -2.58}], "in_r²SCAN": {"bader_charge_without_and_with_the_hole_e": [-0.47, 0.02], "species'_gain_of_bader_electrons_with_the_hole": 0.65, "range_of_the_like_atoms'_initial-state_shifts_from_this_one_eV": [0.0, 0.08], "correction_for_the_hole's_images_already_included_eV": -0.01}}, {"line": "Br 3d5/2", "atom": "Br3", "which_is": "Br in Br2Sn, bonded to Sn, and to 3 Cu of the surface", "atoms_like_it_with_itself": 2, "bond_lengths_ang": {"Sn": [2.91], "surface Cu": [2.62, 2.67, 2.67]}, "height_over_the_clean_face's_outermost_heavy_atom_ang": 2.2, "binding_energy_eV": {"r²SCAN": 68.91, "RPBE": 69.0, "PBEsol": 68.98}, "shifts": [{"from": "free SnBr4's Br bonded to Sn", "eV": {"r²SCAN": -2.48, "RPBE": -2.54, "PBEsol": -2.33}, "initial-state_part_in_r²SCAN_eV": 0.18, "final-state_part_in_r²SCAN_eV": -2.66}], "in_r²SCAN": {"bader_charge_without_and_with_the_hole_e": [-0.48, 0.0], "species'_gain_of_bader_electrons_with_the_hole": 0.69, "correction_for_the_hole's_images_already_included_eV": -0.01}}, {"line": "Cu 2p3/2", "atom": "Cu4", "which_is": "surface Cu bonded to 9 Cu, and to Br and Sn of the species", "atoms_like_it_with_itself": 2, "bond_lengths_ang": {"Cu": "2.49 to 2.55", "species Br": [2.67], "species Sn": [2.9]}, "height_over_the_clean_face's_outermost_heavy_atom_ang": 0.0, "binding_energy_eV": {"r²SCAN": 932.79, "RPBE": 932.78, "PBEsol": 932.78}, "shifts": [{"from": "the substrate's own line", "eV": {"r²SCAN": -0.01, "RPBE": -0.03, "PBEsol": -0.03}, "initial-state_part_in_r²SCAN_eV": -0.17, "final-state_part_in_r²SCAN_eV": 0.16}], "in_r²SCAN": {"bader_charge_without_and_with_the_hole_e": [0.05, 0.56], "range_of_the_like_atoms'_initial-state_shifts_from_this_one_eV": [0.0, 0.17], "correction_for_the_hole's_images_already_included_eV": 0.0}}, {"line": "Cu 2p3/2", "atom": "Cu5", "which_is": "surface Cu bonded to 9 Cu, and to Br of the species", "atoms_like_it_with_itself": 10, "bond_lengths_ang": {"Cu": "2.48 to 2.54", "species Br": [2.49]}, "height_over_the_clean_face's_outermost_heavy_atom_ang": 0.0, "binding_energy_eV": {"r²SCAN": 932.66, "RPBE": 932.66, "PBEsol": 932.66}, "shifts": [{"from": "the substrate's own line", "eV": {"r²SCAN": -0.14, "RPBE": -0.15, "PBEsol": -0.15}, "initial-state_part_in_r²SCAN_eV": -0.33, "final-state_part_in_r²SCAN_eV": 0.19}], "in_r²SCAN": {"bader_charge_without_and_with_the_hole_e": [0.11, 0.61], "range_of_the_like_atoms'_initial-state_shifts_from_this_one_eV": [-0.06, 0.04], "correction_for_the_hole's_images_already_included_eV": 0.0}}, {"line": "Cu 2p3/2", "atom": "Cu6", "which_is": "surface Cu bonded to 9 Cu, and to Sn of the species", "atoms_like_it_with_itself": 1, "bond_lengths_ang": {"Cu": "2.45 to 2.53", "species Sn": [2.6]}, "height_over_the_clean_face's_outermost_heavy_atom_ang": -0.1, "binding_energy_eV": {"r²SCAN": 933.02, "RPBE": 933.02, "PBEsol": 933.01}, "shifts": [{"from": "the substrate's own line", "eV": {"r²SCAN": 0.21, "RPBE": 0.21, "PBEsol": 0.2}, "initial-state_part_in_r²SCAN_eV": 0.23, "final-state_part_in_r²SCAN_eV": -0.02}], "in_r²SCAN": {"bader_charge_without_and_with_the_hole_e": [-0.13, 0.37], "correction_for_the_hole's_images_already_included_eV": 0.0}}], "agreement_of_the_functionals": {"shifts_whose_sign_they_agree_on": 5, "shifts_whose_sign_they_disagree_on": 0, "other_shifts_within_0.1_eV_of_zero_in_one_or_more": 1, "their_mean_span": "0.12 eV, or 8% of the shifts' mean size"}, "clean_face's_top_atoms'_binding_energies_in_r²SCAN_eV": ["Cu bonded to 9 Cu, 0.0 Å deep: 932.48", "Cu bonded to 12 Cu, 2.0 Å deep: 932.77"], "structure": {"about": "In Å, with z along the outward normal. The atoms with lines are numbered, and the rest of the species and the slab's nearest atoms follow.", "cell_ang": [[10.07, 0.0, 0.0], [-5.035, 8.721, 0.0], [0.0, 0.0, 19.0]], "atoms": ["Sn1 0.00 0.00 0.00", "Br2 1.66 3.64 -0.22", "Br3 2.91 -0.10 -0.09", "Cu4 1.63 0.67 -2.30", "Cu5 1.64 5.05 -2.28", "Cu6 -0.86 0.70 -2.36", "Br 0.24 -2.91 -0.08", "Br -3.34 -0.82 -0.19", "Cu -2.13 1.39 -4.34", "Cu 0.42 1.42 -4.34", "Cu 0.41 5.76 -4.32", "Cu 0.36 2.85 -2.24", "Cu 2.92 5.76 -4.29", "Cu -0.87 -0.79 -4.35", "Cu 1.66 -0.78 -4.34", "Cu 2.91 1.41 -4.32", "Cu -4.65 -1.51 -2.29", "Cu 0.38 -1.50 -2.33", "Cu -2.13 2.87 -2.32", "Cu 1.66 3.58 -4.33", "Cu -2.12 -1.49 -2.30", "Cu -3.37 0.72 -2.25", "Cu -0.88 5.03 -2.33", "Cu 2.93 2.86 -2.29", "Cu -0.85 -3.70 -2.28", "Cu 2.93 -1.52 -2.29", "Cu 4.17 0.70 -2.29", "Cu 1.67 -3.70 -2.28", "Cu -0.84 3.57 -4.33", "Cu -3.38 -0.77 -4.33", "Cu 4.17 3.59 -4.32", "Cu -5.89 -0.78 -4.32"]}, "run_times": ["the ground state of a slab in VASP, in PBEsol and then RPBE and then r²SCAN (69 atoms): 1,500 s on 16 vCPUs (Intel Xeon).", "a core hole of a slab in VASP, in PBEsol and then RPBE and then r²SCAN, 6 runs (69 atoms): 1,214 to 2,291 s each on 16 vCPUs (AMD EPYC, Intel Xeon)."]}